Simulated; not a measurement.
{"formula": "NaAsF6", "space_group": "R-3", "property": "effective masses", "method": {"name": "r²SCAN without spin–orbit coupling or phonons, as the bare bands' conductivity masses, averaged over each edge's carriers at 300 K", "program": "The DFT code and BoltzTraP2 26.3.1", "known_error": "We have no test on bands as narrow as its holes', whose masses depend strongly on the functional, and whose real carriers often hop as small polarons, while in our tests the electrons' masses of 12 semiconductors were 8% off HSE06's."}, "notes": ["A carrier's mass is the harmonic mean over directions.", "The distance to the next band is the least at one k-point, among the states within 0.1 eV of the edge.", "Values are capped at 50 mₑ. A heavier mass is only rough, and the interpolation's noise can make it far too light.", "Coordinates of k are in the reciprocal axes of the conventional cell.", "The remaining notes are on the crystal's structure and ground state.", "The gap of a halide in r²SCAN is typically 25 to 35% too narrow, by our tests."], "structure": {"cell": {"a": 5.154, "c": 14.157}, "sites": [["Na", "3a", 0, 0, 0], ["As", "3b", 0, 0, 0.5], ["F", "18f", 0.0112, 0.2806, 0.571]], "relaxed_in": "r²SCAN", "starting_structure": "a calculated one from the Materials Project"}, "values": {"electron_mass_mₑ": 0.98, "electron_masses_by_direction_mₑ": {"in the ab plane": 1.0, "along c": 0.92}, "electron_density_of_states_mass_mₑ": 0.96, "effective_density_of_conduction_states_at_300_K_per_cm3": 2.4e+19, "conduction_bottom_at": "Γ", "distance_to_the_next_conduction_band_eV": 4.62, "hole_mass_mₑ": "over 50", "hole_masses_by_direction_mₑ": {"in the ab plane": "over 50", "along c": "over 50"}, "hole_density_of_states_mass_mₑ": "over 50", "valence_top_at": "zone-boundary point k = (0, 0.5, 1)", "distance_to_the_next_valence_band_eV": 0.0}, "ground_state": {"method": "r²SCAN", "program": "dft", "energy_above_hull_meV_per_atom": 0, "magnetic_order": "none"}, "notes_on_the_results": {"notes": ["Holes, whose edge lies at the zone-boundary point k = (0, 0.5, 1): 59 mₑ in the ab plane and 63 along c, with a harmonic mean of 60. Their density-of-states mass, with all bands and valleys, is 54 mₑ. At the edge's own wavevector, the next band lies 0.09 eV lower. Among the states within 0.1 eV of the edge, that vertical distance falls to zero."]}, "run_times": {"this_property": ["r²SCAN single point with band energies, 3 runs (8 atoms, 98 k-points): from 5 s (bands at 78 k-points) to 19 s (bands at 185 k-points) on 4 vCPUs, summing to 29 s.", "r²SCAN single point with band energies, 2 runs (8 atoms, 98 k-points, bands at 320 k-points): 7 to 8 s each on 16 vCPUs (AMD EPYC).", "BoltzTraP2, band interpolation and Boltzmann transport (8 atoms, 4 bands, 314 irreducible k-points): 7 s on 4 vCPUs (AMD EPYC).", "Together these used 6.4 vCPU-minutes."]}}